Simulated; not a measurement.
{"formula": "CuInZrS3", "space_group": "P2_1/m", "property": "elastic stiffness", "method": {"name": "r²SCAN, from the stresses under strains of about 1% with the atoms relaxed, at 0 K", "program": "dft", "known_error": "In our tests of r²SCAN on semiconductors and insulators without moments, the bulk modulus was typically 6% from the measured one (167 crystals), and the shear modulus 4%, mostly too high (57)."}, "notes": ["The constants are the independent ones, in Voigt's notation, with x along a and y in the plane of a and b.", "The first three moduli are a polycrystal's, as Hill's means of Reuss's and Voigt's bounds, and they give the sound speeds and the Debye temperature. The hydrostatic bulk modulus is a single crystal's, in the limit of zero pressure. The minimum conductivity is Cahill's estimate of what vibrations alone would carry in the same solid fully disordered, at high temperature, and isn't the crystal's.", "An elastically stable crystal can still have unstable vibrations.", "The remaining notes are on the crystal's structure and ground state.", "r²SCAN puts Cu's and Ag's filled d levels too high, so such a compound's gap is typically 0.6 to 1.1 eV too narrow, and can close."], "caution": "Some of these results are doubtful; see the notes after them.", "values": {"bulk_modulus_GPa": 40.0, "shear_modulus_GPa": 16.3, "young_modulus_GPa": 43.2, "poisson_ratio": 0.32, "elastically_stable": true, "elastic_constants_GPa": {"C11": 42.7, "C12": 18.0, "C13": 34.2, "C22": 109, "C23": 28.0, "C33": 77.5, "C44": 28.4, "C55": 18.8, "C66": 15.6, "C15": -1.2, "C25": 0.5, "C35": 23.2, "C46": 5.1}, "density_g_per_cm3": 4.59, "hydrostatic_bulk_modulus_GPa": 36.7, "bulk_modulus_bounds_GPa": [36.7, 43.3], "shear_modulus_bounds_GPa": [10.2, 22.5], "universal_anisotropy_index": 6.2, "bulk_over_shear_modulus": 2.45, "young_moduli_along_x_y_z_GPa": [16.5, 93.5, 17.5], "linear_compressibilities_along_x_y_z_per_TPa": [16.9, 5.04, 5.31], "longitudinal_sound_speed_km_per_s": 3.67, "transverse_sound_speed_km_per_s": 1.89, "mean_sound_speed_km_per_s": 2.11, "debye_temperature_K": 224, "minimum_lattice_thermal_conductivity_W_per_m_K": 0.53}, "structure": {"cell": {"a": 7.804, "b": 3.725, "c": 9.836, "beta": 112.27}, "sites": [["Cu", "2e", 0.0765, 0.25, 0.1023], ["In", "2e", 0.2819, 0.25, 0.8049], ["Zr", "2e", 0.6973, 0.25, 0.6631], ["S", "2e", 0.0774, 0.25, 0.3362], ["S", "2e", 0.5534, 0.25, 0.3725], ["S", "2e", 0.7623, 0.25, 0.9333]], "relaxed_in": "r²SCAN", "starting_structure": "a calculated one from the Open Quantum Materials Database"}, "ground_state": {"method": "r²SCAN", "program": "dft", "energy_above_hull_meV_per_atom": 49, "magnetic_order": "none"}, "notes_on_the_results": {"notes": ["The crystal is so anisotropic that its polycrystal's shear modulus, and what follows from that, is only a rough guide."]}, "run_times": {"this_property": ["r²SCAN relaxation in a fixed cell for the elastic constants, 9 runs (12 atoms, 240 k-points): from 16 s to 81 s (both of those: 6 steps) on 16 vCPUs, summing to 6.8 min.", "r²SCAN single point for the elastic constants (12 atoms, 240 k-points): 13 s on 16 vCPUs (Intel Xeon).", "Together these used 1.9 vCPU-hours."]}}